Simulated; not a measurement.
{"material": "amorphous Zr₀.₈Al₀.₂O₁.₉ on GaN", "family": "amorphous insulators on GaN and silicon carbide", "design": {"channel": "GaN", "host": "Zr", "guest": "Al", "share": 0.2, "nitrogen": 0}, "what": "one periodic stack of amorphous Zr₀.₈Al₀.₂O₁.₉ and GaN(0001), with two interfaces", "formula": "Al8Ga120Zr32H18N120O85", "method": "Quenched from the melt with the learned potential PET-MAD, and partly relaxed in r²SCAN with the channel's inner planes held. The barriers use this stack's line-up, HSE06 edges for the channel, and dielectric-dependent PBE0 edges for the vibrating glass. The channel is two mirrored halves, whose backs are capped with hydrogen and face each other across a gap.", "check_against_measurements": {"summary": "Barriers for holes were compared with 18 photoemission values from three groups, mostly of simple oxides on GaN. A change of insulator within one group's values was 0.63 eV off, against 1.03 eV for predicting no change, but among the metal oxides alone it was hardly better than predicting no change. Barriers for electrons failed the same check (1.6 eV off, no better than no change), and oxynitrides, the interface's own dipole and the other properties are unchecked.", "properties": {"barrier for holes": {"bar": "missed, with an error in a change of 0.63 eV, where 0.5 was allowed and predicting no change gives 1.03", "least_change_taken_as_resolved": "0.65 eV"}}, "failed": {"barrier for electrons": "an error in a change of 1.63 eV, against a bar of 0.50 and 1.60 for predicting no change"}}, "known_limit": "Against 12 measured cases on GaN and SiC, ten of this method's conduction edges were within about 0.8 eV, as often high as low. MgO's was about 3 eV too low, and that of an oxide of Al and Ti 1.5 eV too high. So a change in the barrier for electrons between insulators was no better than predicting none.", "caveats": ["By our own rule, a cell is partly crystallised if its cations' strongest Bragg peak is over half a perfect crystal's. Glassy ones have 0.15 to 0.4 of it, and some lie between.", "The hybrid's gaps of these glasses can miss those of real films by about 2 eV either way. Silica's is 9.9 eV against a measured 8.9 (Afanas'ev and Stesmans, 2000), and MgO's barriers on GaN are 2.3 eV for holes and 0.1 for electrons, against a measured 1.2 and 2.8 (Supardan and colleagues, 2019)."], "against_photoemission": "This very pair wasn't compared. In the check's ZrO₂ on GaN, the insulator's conduction edge over the channel's valence edge is 0.32 eV below one group's measured value, and the barrier for holes is 0.75 eV above one group's measured value. This design may miss by another amount.", "quench_ps": 13.8, "partly_crystallised": false, "strongest_bragg_peak_of_the_cations": 0.316, "barriers_ev": {"electrons": 1.418, "holes": 1.227}, "r2scan_gap_at_one_k_point_ev": 2.428, "largest_force_left_ev_angstrom": 0.079, "structure_from_learned_potential": {"lattice_angstrom": [[9.567, 5.524, 0.0], [-9.567, 5.524, 0.0], [0.0, 0.0, 46.73]], "sites_fractional": [["Ga", 0.9969, 0.4944, 0.6018], ["Ga", 0.165, 0.8315, 0.6005], ["Ga", 0.9952, 0.99, 0.5999], ["Ga", 0.1685, 0.3346, 0.6003], ["Ga", 0.3365, 0.6665, 0.6006], ["Ga", 0.3328, 0.1652, 0.6012], ["Ga", 0.5015, 0.497, 0.6], ["Ga", 0.6641, 0.8344, 0.6003], ["Ga", 0.4937, 0.9943, 0.598], ["Ga", 0.6624, 0.3267, 0.5988], ["Ga", 0.8315, 0.6593, 0.601], ["Ga", 0.8367, 0.1651, 0.5998], ["N", 0.1655, 0.6629, 0.5886], ["N", 0.3281, 0.9981, 0.5855], ["N", 0.1626, 0.1628, 0.5883], ["N", 0.3348, 0.4991, 0.5862], ["N", 0.4986, 0.8301, 0.5852], ["N", 0.4973, 0.3296, 0.586], ["N", 0.6684, 0.6674, 0.5879], ["N", 0.8331, 0.9972, 0.5861], ["N", 0.6663, 0.1602, 0.5868], ["N", 0.8323, 0.4951, 0.5864], ["N", 0.9968, 0.8257, 0.5862], ["N", 0.0015, 0.3331, 0.5864], ["Ga", 0.1665, 0.666, 0.5457], ["Ga", 0.3321, 0.9999, 0.5445], ["Ga", 0.1662, 0.1662, 0.5456], ["Ga", 0.3336, 0.5001, 0.5449], ["Ga", 0.4999, 0.8325, 0.5443], ["Ga", 0.4992, 0.3327, 0.5447], ["Ga", 0.6673, 0.6671, 0.5454], ["Ga", 0.8332, 0.9995, 0.5447], ["Ga", 0.667, 0.1657, 0.5448], ["Ga", 0.8339, 0.4999, 0.545], ["Ga", 0.9996, 0.8321, 0.5448], ["Ga", 0.0004, 0.3338, 0.5449], ["N", 0.0, 0.5, 0.5311], ["N", 0.1667, 0.8333, 0.5311], ["N", 0.0, 0.0, 0.5311], ["N", 0.1667, 0.3333, 0.5311], ["N", 0.3333, 0.6667, 0.5311], ["N", 0.3333, 0.1667, 0.5311], ["N", 0.5, 0.5, 0.5311], ["N", 0.6667, 0.8333, 0.5311], ["N", 0.5, 0.0, 0.5311], ["N", 0.6667, 0.3333, 0.5311], ["N", 0.8333, 0.6667, 0.5311], ["N", 0.8333, 0.1667, 0.5311], ["Ga", 0.0, 0.5, 0.4893], ["Ga", 0.1667, 0.8333, 0.4893], ["Ga", 0.0, 0.0, 0.4893], ["Ga", 0.1667, 0.3333, 0.4893], ["Ga", 0.3333, 0.6667, 0.4893], ["Ga", 0.3333, 0.1667, 0.4893], ["Ga", 0.5, 0.5, 0.4893], ["Ga", 0.6667, 0.8333, 0.4893], ["Ga", 0.5, 0.0, 0.4893], ["Ga", 0.6667, 0.3333, 0.4893], ["Ga", 0.8333, 0.6667, 0.4893], ["Ga", 0.8333, 0.1667, 0.4893], ["N", 0.1667, 0.6667, 0.4756], ["N", 0.3333, 1.0, 0.4756], ["N", 0.1667, 0.1667, 0.4756], ["N", 0.3333, 0.5, 0.4756], ["N", 0.5, 0.8333, 0.4756], ["N", 0.5, 0.3333, 0.4756], ["N", 0.6667, 0.6667, 0.4756], ["N", 0.8333, 1.0, 0.4756], ["N", 0.6667, 0.1667, 0.4756], ["N", 0.8333, 0.5, 0.4756], ["N", 0.0, 0.8333, 0.4756], ["N", 1.0, 0.3333, 0.4756], ["Ga", 0.1667, 0.6667, 0.4337], ["Ga", 0.3333, 1.0, 0.4337], ["Ga", 0.1667, 0.1667, 0.4337], ["Ga", 0.3333, 0.5, 0.4337], ["Ga", 0.5, 0.8333, 0.4337], ["Ga", 0.5, 0.3333, 0.4337], ["Ga", 0.6667, 0.6667, 0.4337], ["Ga", 0.8333, 1.0, 0.4337], ["Ga", 0.6667, 0.1667, 0.4337], ["Ga", 0.8333, 0.5, 0.4337], ["Ga", 0.0, 0.8333, 0.4337], ["Ga", 1.0, 0.3333, 0.4337], ["N", 0.0, 0.5, 0.42], ["N", 0.1667, 0.8333, 0.42], ["N", 0.0, 0.0, 0.42], ["N", 0.1667, 0.3333, 0.42], ["N", 0.3333, 0.6667, 0.42], ["N", 0.3333, 0.1667, 0.42], ["N", 0.5, 0.5, 0.42], ["N", 0.6667, 0.8333, 0.42], ["N", 0.5, 0.0, 0.42], ["N", 0.6667, 0.3333, 0.42], ["N", 0.8333, 0.6667, 0.42], ["N", 0.8333, 0.1667, 0.42], ["Ga", 0.0, 0.5, 0.3781], ["Ga", 0.1667, 0.8333, 0.3781], ["Ga", 0.0, 0.0, 0.3781], ["Ga", 0.1667, 0.3333, 0.3781], ["Ga", 0.3333, 0.6667, 0.3781], ["Ga", 0.3333, 0.1667, 0.3781], ["Ga", 0.5, 0.5, 0.3781], ["Ga", 0.6667, 0.8333, 0.3781], ["Ga", 0.5, 0.0, 0.3781], ["Ga", 0.6667, 0.3333, 0.3781], ["Ga", 0.8333, 0.6667, 0.3781], ["Ga", 0.8333, 0.1667, 0.3781], ["N", 0.1667, 0.6667, 0.3644], ["N", 0.3333, 1.0, 0.3644], ["N", 0.1667, 0.1667, 0.3644], ["N", 0.3333, 0.5, 0.3644], ["N", 0.5, 0.8333, 0.3644], ["N", 0.5, 0.3333, 0.3644], ["N", 0.6667, 0.6667, 0.3644], ["N", 0.8333, 1.0, 0.3644], ["N", 0.6667, 0.1667, 0.3644], ["N", 0.8333, 0.5, 0.3644], ["N", 0.0, 0.8333, 0.3644], ["N", 1.0, 0.3333, 0.3644], ["H", 0.3333, 1.0, 0.3426], ["H", 0.1667, 0.1667, 0.3426], ["H", 0.3333, 0.5, 0.3426], ["H", 0.5, 0.8333, 0.3426], ["H", 0.6667, 0.6667, 0.3426], ["H", 0.6667, 0.1667, 0.3426], ["H", 0.8333, 0.5, 0.3426], ["H", 0.0, 0.8333, 0.3426], ["H", 1.0, 0.3333, 0.3426], ["Ga", 0.9997, 0.4973, 0.0014], ["Ga", 0.166, 0.8339, 0.0015], ["Ga", 0.0025, 0.0053, 0.0001], ["Ga", 0.1677, 0.3331, 0.9991], ["Ga", 0.3335, 0.6671, 0.0068], ["Ga", 0.3309, 0.1692, 0.998], ["Ga", 0.505, 0.503, 0.9979], ["Ga", 0.6734, 0.8338, 0.998], ["Ga", 0.4956, 0.0031, 0.9988], ["Ga", 0.6667, 0.3337, 0.9992], ["Ga", 0.8361, 0.6675, 0.0012], ["Ga", 0.8282, 0.1651, 0.0004], ["N", 0.1676, 0.6677, 0.0152], ["N", 0.3313, 0.0027, 0.0137], ["N", 0.1686, 0.1694, 0.0142], ["N", 0.3371, 0.5015, 0.0133], ["N", 0.5036, 0.8363, 0.0114], ["N", 0.4984, 0.3343, 0.0122], ["N", 0.6683, 0.6681, 0.0138], ["N", 0.8322, 0.0001, 0.0138], ["N", 0.6627, 0.1651, 0.0142], ["N", 0.833, 0.499, 0.0142], ["N", 0.0007, 0.8369, 0.0141], ["N", 0.9994, 0.3296, 0.0133], ["Ga", 0.1655, 0.6669, 0.0569], ["Ga", 0.3335, 0.0014, 0.0553], ["Ga", 0.1674, 0.1667, 0.0554], ["Ga", 0.3341, 0.4982, 0.0558], ["Ga", 0.503, 0.8361, 0.0554], ["Ga", 0.4996, 0.3331, 0.0545], ["Ga", 0.6667, 0.6668, 0.0553], ["Ga", 0.8334, 1.0, 0.0553], ["Ga", 0.6664, 0.1669, 0.0554], ["Ga", 0.8325, 0.4994, 0.0556], ["Ga", 0.9998, 0.8343, 0.0557], ["Ga", 0.0, 0.3321, 0.0553], ["N", 0.0, 0.5, 0.0693], ["N", 0.1667, 0.8333, 0.0693], ["N", 0.0, 0.0, 0.0693], ["N", 0.1667, 0.3333, 0.0693], ["N", 0.3333, 0.6667, 0.0693], ["N", 0.3333, 0.1667, 0.0693], ["N", 0.5, 0.5, 0.0693], ["N", 0.6667, 0.8333, 0.0693], ["N", 0.5, 0.0, 0.0693], ["N", 0.6667, 0.3333, 0.0693], ["N", 0.8333, 0.6667, 0.0693], ["N", 0.8333, 0.1667, 0.0693], ["Ga", 0.0, 0.5, 0.1112], ["Ga", 0.1667, 0.8333, 0.1112], ["Ga", 0.0, 0.0, 0.1112], ["Ga", 0.1667, 0.3333, 0.1112], ["Ga", 0.3333, 0.6667, 0.1112], ["Ga", 0.3333, 0.1667, 0.1112], ["Ga", 0.5, 0.5, 0.1112], ["Ga", 0.6667, 0.8333, 0.1112], ["Ga", 0.5, 0.0, 0.1112], ["Ga", 0.6667, 0.3333, 0.1112], ["Ga", 0.8333, 0.6667, 0.1112], ["Ga", 0.8333, 0.1667, 0.1112], ["N", 0.1667, 0.6667, 0.1249], ["N", 0.3333, 1.0, 0.1249], ["N", 0.1667, 0.1667, 0.1249], ["N", 0.3333, 0.5, 0.1249], ["N", 0.5, 0.8333, 0.1249], ["N", 0.5, 0.3333, 0.1249], ["N", 0.6667, 0.6667, 0.1249], ["N", 0.8333, 1.0, 0.1249], ["N", 0.6667, 0.1667, 0.1249], ["N", 0.8333, 0.5, 0.1249], ["N", 0.0, 0.8333, 0.1249], ["N", 1.0, 0.3333, 0.1249], ["Ga", 0.1667, 0.6667, 0.1667], ["Ga", 0.3333, 1.0, 0.1667], ["Ga", 0.1667, 0.1667, 0.1667], ["Ga", 0.3333, 0.5, 0.1667], ["Ga", 0.5, 0.8333, 0.1667], ["Ga", 0.5, 0.3333, 0.1667], ["Ga", 0.6667, 0.6667, 0.1667], ["Ga", 0.8333, 1.0, 0.1667], ["Ga", 0.6667, 0.1667, 0.1667], ["Ga", 0.8333, 0.5, 0.1667], ["Ga", 0.0, 0.8333, 0.1667], ["Ga", 1.0, 0.3333, 0.1667], ["N", 0.0, 0.5, 0.1804], ["N", 0.1667, 0.8333, 0.1804], ["N", 0.0, 0.0, 0.1804], ["N", 0.1667, 0.3333, 0.1804], ["N", 0.3333, 0.6667, 0.1804], ["N", 0.3333, 0.1667, 0.1804], ["N", 0.5, 0.5, 0.1804], ["N", 0.6667, 0.8333, 0.1804], ["N", 0.5, 0.0, 0.1804], ["N", 0.6667, 0.3333, 0.1804], ["N", 0.8333, 0.6667, 0.1804], ["N", 0.8333, 0.1667, 0.1804], ["Ga", 0.0, 0.5, 0.2223], ["Ga", 0.1667, 0.8333, 0.2223], ["Ga", 0.0, 0.0, 0.2223], ["Ga", 0.1667, 0.3333, 0.2223], ["Ga", 0.3333, 0.6667, 0.2223], ["Ga", 0.3333, 0.1667, 0.2223], ["Ga", 0.5, 0.5, 0.2223], ["Ga", 0.6667, 0.8333, 0.2223], ["Ga", 0.5, 0.0, 0.2223], ["Ga", 0.6667, 0.3333, 0.2223], ["Ga", 0.8333, 0.6667, 0.2223], ["Ga", 0.8333, 0.1667, 0.2223], ["N", 0.1667, 0.6667, 0.236], ["N", 0.3333, 1.0, 0.236], ["N", 0.1667, 0.1667, 0.236], ["N", 0.3333, 0.5, 0.236], ["N", 0.5, 0.8333, 0.236], ["N", 0.5, 0.3333, 0.236], ["N", 0.6667, 0.6667, 0.236], ["N", 0.8333, 1.0, 0.236], ["N", 0.6667, 0.1667, 0.236], ["N", 0.8333, 0.5, 0.236], ["N", 0.0, 0.8333, 0.236], ["N", 1.0, 0.3333, 0.236], ["H", 0.3333, 1.0, 0.2578], ["H", 0.1667, 0.1667, 0.2578], ["H", 0.3333, 0.5, 0.2578], ["H", 0.5, 0.8333, 0.2578], ["H", 0.6667, 0.6667, 0.2578], ["H", 0.6667, 0.1667, 0.2578], ["H", 0.8333, 0.5, 0.2578], ["H", 0.0, 0.8333, 0.2578], ["H", 1.0, 0.3333, 0.2578], ["Zr", 0.2149, 0.254, 0.9274], ["Al", 0.0548, 0.3774, 0.8965], ["O", 0.5934, 0.2587, 0.7958], ["O", 0.6474, 0.3468, 0.699], ["O", 0.4245, 0.6263, 0.7961], ["O", 0.5716, 0.434, 0.7486], ["O", 0.3068, 0.1779, 0.7308], ["O", 0.3916, 0.4133, 0.6995], ["O", 0.748, 0.9477, 0.8504], ["O", 0.9594, 0.3499, 0.8639], ["Zr", 0.7279, 0.9714, 0.8097], ["Zr", 0.273, 0.987, 0.9343], ["O", 0.6704, 0.3139, 0.9607], ["O", 0.4189, 0.546, 0.8489], ["O", 0.4943, 0.6216, 0.7439], ["O", 0.5015, 0.696, 0.6887], ["O", 0.3042, 0.3618, 0.7713], ["O", 0.5465, 0.533, 0.9595], ["O", 0.8432, 0.633, 0.641], ["Zr", 0.7972, 0.4442, 0.6641], ["O", 0.1892, 0.3728, 0.64], ["Al", 0.0202, 0.4217, 0.8296], ["O", 0.71, 0.834, 0.9584], ["O", 0.5251, 0.8861, 0.8021], ["O", 0.6179, 0.8816, 0.7456], ["O", 0.5007, 0.494, 0.639], ["Zr", 0.3202, 0.0005, 0.6635], ["O", 0.8438, 0.3029, 0.6866], ["O", 0.5566, 0.6565, 0.9013], ["Zr", 0.0014, 0.6401, 0.9383], ["Zr", 0.6377, 0.1585, 0.9362], ["O", 0.9745, 0.4617, 0.6416], ["O", 0.3328, 0.1493, 0.6402], ["O", 0.7832, 0.1719, 0.7966], ["O", 0.6557, 0.3979, 0.855], ["O", 0.2347, 0.4336, 0.8997], ["Al", 0.8958, 0.8568, 0.7765], ["O", 0.4513, 0.0913, 0.9103], ["O", 0.3737, 0.6753, 0.6396], ["O", 0.7366, 0.5593, 0.8039], ["Zr", 0.4289, 0.2406, 0.7672], ["O", 0.4987, 0.0421, 0.6867], ["O", 0.2449, 0.5881, 0.7452], ["O", 0.9175, 0.028, 0.7856], ["O", 0.0911, 0.2458, 0.7364], ["Zr", 0.2826, 0.4349, 0.7336], ["O", 0.2078, 0.2405, 0.8354], ["O", 0.067, 0.3493, 0.8003], ["Zr", 0.6674, 0.7737, 0.7162], ["O", 0.313, 0.8442, 0.7418], ["O", 0.0042, 0.5032, 0.9064], ["O", 0.2596, 0.7735, 0.7986], ["Zr", 0.3721, 0.5166, 0.6623], ["O", 0.4071, 0.1349, 0.851], ["O", 0.837, 0.617, 0.9089], ["O", 0.9505, 0.9305, 0.6386], ["O", 0.7904, 0.1366, 0.9611], ["Zr", 0.2881, 0.4187, 0.8148], ["Zr", 0.9786, 0.7964, 0.6667], ["Al", 0.9015, 0.6482, 0.8206], ["O", 0.1247, 0.8051, 0.9091], ["O", 0.9609, 0.621, 0.6936], ["Al", 0.624, 0.3937, 0.8187], ["O", 0.0217, 0.156, 0.6846], ["O", 0.6644, 0.3207, 0.6374], ["O", 0.0095, 0.215, 0.9147], ["Zr", 0.8459, 0.0021, 0.6636], ["O", 0.4409, 0.9527, 0.6355], ["O", 0.1782, 0.4847, 0.694], ["Zr", 0.6652, 0.1671, 0.7105], ["O", 0.4742, 0.3987, 0.8063], ["O", 0.8015, 0.1868, 0.7432], ["O", 0.4546, 0.8198, 0.866], ["O", 0.6925, 0.5966, 0.7028], ["O", 0.2766, 0.0574, 0.7891], ["O", 0.7245, 0.7901, 0.7971], ["Zr", 0.4311, 0.7713, 0.763], ["Zr", 0.8638, 0.0342, 0.9358], ["O", 0.042, 0.69, 0.7447], ["Zr", 0.5904, 0.5929, 0.7807], ["Al", 0.552, 0.4285, 0.7101], ["Zr", 0.5097, 0.255, 0.8836], ["O", 0.1982, 0.5422, 0.8343], ["O", 0.6631, 0.8777, 0.639], ["Zr", 0.9569, 0.21, 0.7693], ["O", 0.1585, 0.0545, 0.9105], ["O", 0.3055, 0.1558, 0.958], ["Zr", 0.4993, 0.8595, 0.6667], ["O", 0.8703, 0.8696, 0.694], ["O", 0.2093, 0.3485, 0.9614], ["Zr", 0.6331, 0.8607, 0.8846], ["O", 0.7801, 0.717, 0.7516], ["O", 0.4691, 0.0097, 0.9597], ["O", 0.0425, 0.9421, 0.7503], ["O", 0.8846, 0.1695, 0.6384], ["Zr", 0.1099, 0.0753, 0.7179], ["O", 0.8546, 0.6703, 0.9618], ["O", 0.5569, 0.1683, 0.7464], ["O", 0.6886, 0.9694, 0.6922], ["Zr", 0.1772, 0.8516, 0.7714], ["Zr", 0.9892, 0.8422, 0.8877], ["Zr", 0.6959, 0.6661, 0.9355], ["Zr", 0.0245, 0.3329, 0.6675], ["Zr", 0.8535, 0.4771, 0.8762], ["O", 0.9929, 0.792, 0.7972], ["Zr", 0.3731, 0.7249, 0.8298], ["O", 0.9039, 0.6782, 0.8578], ["O", 0.7034, 0.3048, 0.9007], ["O", 0.146, 0.8413, 0.6402], ["Zr", 0.8342, 0.5733, 0.7337], ["O", 0.0259, 0.5161, 0.9635], ["O", 0.413, 0.3544, 0.8995], ["Al", 0.7083, 0.2444, 0.7709], ["O", 0.0062, 0.0407, 0.9615], ["O", 0.9194, 0.5009, 0.8277], ["O", 0.1607, 0.8207, 0.9622], ["O", 0.0775, 0.9435, 0.8525], ["Al", 0.4062, 0.5067, 0.8857], ["O", 0.2922, 0.79, 0.6833], ["O", 0.831, 0.87, 0.9062], ["O", 0.8151, 0.4201, 0.7566], ["Zr", 0.1722, 0.6696, 0.7135], ["O", 0.1503, 0.9553, 0.6899], ["O", 0.6839, 0.0145, 0.9118], ["Zr", 0.2341, 0.0817, 0.8312]]}, "structure_after_r2scan": {"lattice_angstrom": [[9.567, 5.524, 0.0], [-9.567, 5.524, 0.0], [0.0, 0.0, 46.73]], "sites_fractional": [["Ga", 0.9992, 0.4977, 0.6016], ["Ga", 0.1672, 0.8345, 0.6009], ["Ga", 0.9974, 0.993, 0.5999], ["Ga", 0.1709, 0.3379, 0.6006], ["Ga", 0.339, 0.6697, 0.6007], ["Ga", 0.3345, 0.1679, 0.6013], ["Ga", 0.5038, 0.5, 0.6], ["Ga", 0.6665, 0.8381, 0.6004], ["Ga", 0.4954, 0.9969, 0.5981], ["Ga", 0.6646, 0.3295, 0.5991], ["Ga", 0.8339, 0.6625, 0.601], ["Ga", 0.8395, 0.1683, 0.5997], ["N", 0.168, 0.6663, 0.5886], ["N", 0.3299, 0.0007, 0.5857], ["N", 0.1646, 0.1659, 0.5884], ["N", 0.3372, 0.5021, 0.5864], ["N", 0.5008, 0.8333, 0.5853], ["N", 0.4995, 0.3323, 0.5862], ["N", 0.6708, 0.6707, 0.5879], ["N", 0.8356, 0.0003, 0.5861], ["N", 0.6684, 0.163, 0.587], ["N", 0.834, 0.4978, 0.5865], ["N", 0.9993, 0.8285, 0.5864], ["N", 0.0043, 0.3364, 0.5864], ["Ga", 0.1669, 0.6666, 0.5458], ["Ga", 0.3323, 0.0002, 0.5446], ["Ga", 0.1665, 0.1667, 0.5456], ["Ga", 0.3339, 0.5005, 0.545], ["Ga", 0.5001, 0.8329, 0.5444], ["Ga", 0.4995, 0.333, 0.5448], ["Ga", 0.6676, 0.6676, 0.5455], ["Ga", 0.8335, 0.9999, 0.5447], ["Ga", 0.6672, 0.1661, 0.5449], ["Ga", 0.834, 0.5002, 0.545], ["Ga", 0.9999, 0.8324, 0.5449], ["Ga", 0.0009, 0.3342, 0.5449], ["N", 0.0, 0.5, 0.5311], ["N", 0.1667, 0.8333, 0.5311], ["N", 0.0, 0.0, 0.5311], ["N", 0.1667, 0.3333, 0.5311], ["N", 0.3333, 0.6667, 0.5311], ["N", 0.3333, 0.1667, 0.5311], ["N", 0.5, 0.5, 0.5311], ["N", 0.6667, 0.8333, 0.5311], ["N", 0.5, 0.0, 0.5311], ["N", 0.6667, 0.3333, 0.5311], ["N", 0.8333, 0.6667, 0.5311], ["N", 0.8333, 0.1667, 0.5311], ["Ga", 0.0, 0.5, 0.4893], ["Ga", 0.1667, 0.8333, 0.4893], ["Ga", 0.0, 0.0, 0.4893], ["Ga", 0.1667, 0.3333, 0.4893], ["Ga", 0.3333, 0.6667, 0.4893], ["Ga", 0.3333, 0.1667, 0.4893], ["Ga", 0.5, 0.5, 0.4893], ["Ga", 0.6667, 0.8333, 0.4893], ["Ga", 0.5, 0.0, 0.4893], ["Ga", 0.6667, 0.3333, 0.4893], ["Ga", 0.8333, 0.6667, 0.4893], ["Ga", 0.8333, 0.1667, 0.4893], ["N", 0.1667, 0.6667, 0.4756], ["N", 0.3333, 1.0, 0.4756], ["N", 0.1667, 0.1667, 0.4756], ["N", 0.3333, 0.5, 0.4756], ["N", 0.5, 0.8333, 0.4756], ["N", 0.5, 0.3333, 0.4756], ["N", 0.6667, 0.6667, 0.4756], ["N", 0.8333, 1.0, 0.4756], ["N", 0.6667, 0.1667, 0.4756], ["N", 0.8333, 0.5, 0.4756], ["N", 0.0, 0.8333, 0.4756], ["N", 1.0, 0.3333, 0.4756], ["Ga", 0.1667, 0.6667, 0.4337], ["Ga", 0.3333, 1.0, 0.4337], ["Ga", 0.1667, 0.1667, 0.4337], ["Ga", 0.3333, 0.5, 0.4337], ["Ga", 0.5, 0.8333, 0.4337], ["Ga", 0.5, 0.3333, 0.4337], ["Ga", 0.6667, 0.6667, 0.4337], ["Ga", 0.8333, 1.0, 0.4337], ["Ga", 0.6667, 0.1667, 0.4337], ["Ga", 0.8333, 0.5, 0.4337], ["Ga", 0.0, 0.8333, 0.4337], ["Ga", 1.0, 0.3333, 0.4337], ["N", 0.0, 0.5, 0.42], ["N", 0.1667, 0.8333, 0.42], ["N", 0.0, 0.0, 0.42], ["N", 0.1667, 0.3333, 0.42], ["N", 0.3333, 0.6667, 0.42], ["N", 0.3333, 0.1667, 0.42], ["N", 0.5, 0.5, 0.42], ["N", 0.6667, 0.8333, 0.42], ["N", 0.5, 0.0, 0.42], ["N", 0.6667, 0.3333, 0.42], ["N", 0.8333, 0.6667, 0.42], ["N", 0.8333, 0.1667, 0.42], ["Ga", 0.0, 0.5, 0.3781], ["Ga", 0.1667, 0.8333, 0.3781], ["Ga", 0.0, 0.0, 0.3781], ["Ga", 0.1667, 0.3333, 0.3781], ["Ga", 0.3333, 0.6667, 0.3781], ["Ga", 0.3333, 0.1667, 0.3781], ["Ga", 0.5, 0.5, 0.3781], ["Ga", 0.6667, 0.8333, 0.3781], ["Ga", 0.5, 0.0, 0.3781], ["Ga", 0.6667, 0.3333, 0.3781], ["Ga", 0.8333, 0.6667, 0.3781], ["Ga", 0.8333, 0.1667, 0.3781], ["N", 0.1667, 0.6667, 0.3644], ["N", 0.3333, 1.0, 0.3644], ["N", 0.1667, 0.1667, 0.3644], ["N", 0.3333, 0.5, 0.3644], ["N", 0.5, 0.8333, 0.3644], ["N", 0.5, 0.3333, 0.3644], ["N", 0.6667, 0.6667, 0.3644], ["N", 0.8333, 1.0, 0.3644], ["N", 0.6667, 0.1667, 0.3644], ["N", 0.8333, 0.5, 0.3644], ["N", 0.0, 0.8333, 0.3644], ["N", 1.0, 0.3333, 0.3644], ["H", 0.3333, 1.0, 0.3426], ["H", 0.1667, 0.1667, 0.3426], ["H", 0.3333, 0.5, 0.3426], ["H", 0.5, 0.8333, 0.3426], ["H", 0.6667, 0.6667, 0.3426], ["H", 0.6667, 0.1667, 0.3426], ["H", 0.8333, 0.5, 0.3426], ["H", 0.0, 0.8333, 0.3426], ["H", 1.0, 0.3333, 0.3426], ["Ga", 0.9982, 0.4969, 0.0015], ["Ga", 0.1647, 0.8331, 0.0014], ["Ga", 0.0018, 0.0068, 0.9996], ["Ga", 0.1665, 0.3331, 0.9998], ["Ga", 0.3327, 0.6667, 0.0066], ["Ga", 0.329, 0.1673, 0.9981], ["Ga", 0.5033, 0.5018, 0.9981], ["Ga", 0.6722, 0.8328, 0.9983], ["Ga", 0.4942, 0.0025, 0.9984], ["Ga", 0.6653, 0.3328, 0.999], ["Ga", 0.835, 0.6677, 0.0012], ["Ga", 0.8261, 0.1642, 0.0], ["N", 0.1666, 0.667, 0.0152], ["N", 0.3302, 0.0016, 0.0137], ["N", 0.1677, 0.169, 0.0143], ["N", 0.3363, 0.5015, 0.0136], ["N", 0.5028, 0.8361, 0.0115], ["N", 0.497, 0.3329, 0.0123], ["N", 0.6674, 0.6674, 0.0139], ["N", 0.8315, 0.0001, 0.0137], ["N", 0.6613, 0.1645, 0.0141], ["N", 0.8315, 0.4988, 0.0142], ["N", 0.0, 0.8379, 0.0138], ["N", 0.9974, 0.3288, 0.0134], ["Ga", 0.1654, 0.6669, 0.0568], ["Ga", 0.3334, 0.0013, 0.0552], ["Ga", 0.1671, 0.1664, 0.0554], ["Ga", 0.3341, 0.4983, 0.0559], ["Ga", 0.5029, 0.8362, 0.0553], ["Ga", 0.4993, 0.3328, 0.0545], ["Ga", 0.6666, 0.6668, 0.0553], ["Ga", 0.8335, 0.0002, 0.0552], ["Ga", 0.6661, 0.1668, 0.0553], ["Ga", 0.8321, 0.4993, 0.0556], ["Ga", 0.9997, 0.8346, 0.0555], ["Ga", 0.9995, 0.3318, 0.0553], ["N", 0.0, 0.5, 0.0693], ["N", 0.1667, 0.8333, 0.0693], ["N", 0.0, 0.0, 0.0693], ["N", 0.1667, 0.3333, 0.0693], ["N", 0.3333, 0.6667, 0.0693], ["N", 0.3333, 0.1667, 0.0693], ["N", 0.5, 0.5, 0.0693], ["N", 0.6667, 0.8333, 0.0693], ["N", 0.5, 0.0, 0.0693], ["N", 0.6667, 0.3333, 0.0693], ["N", 0.8333, 0.6667, 0.0693], ["N", 0.8333, 0.1667, 0.0693], ["Ga", 0.0, 0.5, 0.1112], ["Ga", 0.1667, 0.8333, 0.1112], ["Ga", 0.0, 0.0, 0.1112], ["Ga", 0.1667, 0.3333, 0.1112], ["Ga", 0.3333, 0.6667, 0.1112], ["Ga", 0.3333, 0.1667, 0.1112], ["Ga", 0.5, 0.5, 0.1112], ["Ga", 0.6667, 0.8333, 0.1112], ["Ga", 0.5, 0.0, 0.1112], ["Ga", 0.6667, 0.3333, 0.1112], ["Ga", 0.8333, 0.6667, 0.1112], ["Ga", 0.8333, 0.1667, 0.1112], ["N", 0.1667, 0.6667, 0.1249], ["N", 0.3333, 1.0, 0.1249], ["N", 0.1667, 0.1667, 0.1249], ["N", 0.3333, 0.5, 0.1249], ["N", 0.5, 0.8333, 0.1249], ["N", 0.5, 0.3333, 0.1249], ["N", 0.6667, 0.6667, 0.1249], ["N", 0.8333, 1.0, 0.1249], ["N", 0.6667, 0.1667, 0.1249], ["N", 0.8333, 0.5, 0.1249], ["N", 0.0, 0.8333, 0.1249], ["N", 1.0, 0.3333, 0.1249], ["Ga", 0.1667, 0.6667, 0.1667], ["Ga", 0.3333, 1.0, 0.1667], ["Ga", 0.1667, 0.1667, 0.1667], ["Ga", 0.3333, 0.5, 0.1667], ["Ga", 0.5, 0.8333, 0.1667], ["Ga", 0.5, 0.3333, 0.1667], ["Ga", 0.6667, 0.6667, 0.1667], ["Ga", 0.8333, 1.0, 0.1667], ["Ga", 0.6667, 0.1667, 0.1667], ["Ga", 0.8333, 0.5, 0.1667], ["Ga", 0.0, 0.8333, 0.1667], ["Ga", 1.0, 0.3333, 0.1667], ["N", 0.0, 0.5, 0.1804], ["N", 0.1667, 0.8333, 0.1804], ["N", 0.0, 0.0, 0.1804], ["N", 0.1667, 0.3333, 0.1804], ["N", 0.3333, 0.6667, 0.1804], ["N", 0.3333, 0.1667, 0.1804], ["N", 0.5, 0.5, 0.1804], ["N", 0.6667, 0.8333, 0.1804], ["N", 0.5, 0.0, 0.1804], ["N", 0.6667, 0.3333, 0.1804], ["N", 0.8333, 0.6667, 0.1804], ["N", 0.8333, 0.1667, 0.1804], ["Ga", 0.0, 0.5, 0.2223], ["Ga", 0.1667, 0.8333, 0.2223], ["Ga", 0.0, 0.0, 0.2223], ["Ga", 0.1667, 0.3333, 0.2223], ["Ga", 0.3333, 0.6667, 0.2223], ["Ga", 0.3333, 0.1667, 0.2223], ["Ga", 0.5, 0.5, 0.2223], ["Ga", 0.6667, 0.8333, 0.2223], ["Ga", 0.5, 0.0, 0.2223], ["Ga", 0.6667, 0.3333, 0.2223], ["Ga", 0.8333, 0.6667, 0.2223], ["Ga", 0.8333, 0.1667, 0.2223], ["N", 0.1667, 0.6667, 0.236], ["N", 0.3333, 1.0, 0.236], ["N", 0.1667, 0.1667, 0.236], ["N", 0.3333, 0.5, 0.236], ["N", 0.5, 0.8333, 0.236], ["N", 0.5, 0.3333, 0.236], ["N", 0.6667, 0.6667, 0.236], ["N", 0.8333, 1.0, 0.236], ["N", 0.6667, 0.1667, 0.236], ["N", 0.8333, 0.5, 0.236], ["N", 0.0, 0.8333, 0.236], ["N", 1.0, 0.3333, 0.236], ["H", 0.3333, 1.0, 0.2578], ["H", 0.1667, 0.1667, 0.2578], ["H", 0.3333, 0.5, 0.2578], ["H", 0.5, 0.8333, 0.2578], ["H", 0.6667, 0.6667, 0.2578], ["H", 0.6667, 0.1667, 0.2578], ["H", 0.8333, 0.5, 0.2578], ["H", 0.0, 0.8333, 0.2578], ["H", 1.0, 0.3333, 0.2578], ["Zr", 0.2, 0.2435, 0.9293], ["Al", 0.0458, 0.373, 0.897], ["O", 0.5975, 0.2701, 0.7957], ["O", 0.6597, 0.3619, 0.6997], ["O", 0.4216, 0.6381, 0.7974], ["O", 0.582, 0.4471, 0.748], ["O", 0.3103, 0.1888, 0.7303], ["O", 0.398, 0.4237, 0.6993], ["O", 0.7358, 0.9468, 0.8497], ["O", 0.9602, 0.3561, 0.8635], ["Zr", 0.7204, 0.9777, 0.8092], ["Zr", 0.2667, 0.9805, 0.9341], ["O", 0.6626, 0.3099, 0.9606], ["O", 0.4071, 0.4921, 0.8519], ["O", 0.5003, 0.6336, 0.7436], ["O", 0.508, 0.7057, 0.6883], ["O", 0.3204, 0.38, 0.7703], ["O", 0.5424, 0.5303, 0.9598], ["O", 0.8473, 0.6398, 0.641], ["Zr", 0.8036, 0.452, 0.6638], ["O", 0.1948, 0.381, 0.64], ["Al", 0.0279, 0.4354, 0.83], ["O", 0.7061, 0.8311, 0.9589], ["O", 0.5154, 0.8975, 0.7996], ["O", 0.6273, 0.8953, 0.7442], ["O", 0.5054, 0.5017, 0.6391], ["Zr", 0.3238, 0.0087, 0.6639], ["O", 0.849, 0.3099, 0.6864], ["O", 0.5447, 0.6506, 0.9017], ["Zr", 0.9944, 0.6367, 0.9384], ["Zr", 0.6306, 0.1566, 0.9355], ["O", 0.9796, 0.4694, 0.6414], ["O", 0.3341, 0.1551, 0.6402], ["O", 0.7824, 0.1799, 0.7968], ["O", 0.6523, 0.3986, 0.8551], ["O", 0.2236, 0.425, 0.9014], ["Al", 0.8915, 0.867, 0.7765], ["O", 0.4441, 0.0899, 0.9098], ["O", 0.3781, 0.6837, 0.6397], ["O", 0.74, 0.5723, 0.8049], ["Zr", 0.4336, 0.252, 0.7673], ["O", 0.5033, 0.0528, 0.6866], ["O", 0.2503, 0.5974, 0.745], ["O", 0.9105, 0.0353, 0.7855], ["O", 0.0958, 0.2547, 0.7375], ["Zr", 0.2861, 0.4431, 0.7333], ["O", 0.189, 0.2256, 0.8272], ["O", 0.0707, 0.3659, 0.7999], ["Zr", 0.6752, 0.7828, 0.7152], ["O", 0.313, 0.8496, 0.7454], ["O", 0.9944, 0.4979, 0.907], ["O", 0.23, 0.8038, 0.8073], ["Zr", 0.3776, 0.5255, 0.6622], ["O", 0.3903, 0.1393, 0.851], ["O", 0.8287, 0.6125, 0.9094], ["O", 0.9549, 0.9371, 0.6386], ["O", 0.7812, 0.132, 0.9611], ["Zr", 0.2943, 0.4254, 0.8164], ["Zr", 0.9824, 0.8032, 0.6668], ["Al", 0.906, 0.6614, 0.8213], ["O", 0.1193, 0.8001, 0.9089], ["O", 0.9639, 0.6287, 0.6936], ["Al", 0.6273, 0.4045, 0.8188], ["O", 0.0282, 0.1652, 0.6845], ["O", 0.6683, 0.3268, 0.6378], ["O", 0.9959, 0.2089, 0.9147], ["Zr", 0.8512, 0.0114, 0.6631], ["O", 0.4436, 0.9598, 0.6358], ["O", 0.182, 0.4937, 0.6939], ["Zr", 0.671, 0.176, 0.7105], ["O", 0.4807, 0.4093, 0.8052], ["O", 0.806, 0.1979, 0.7433], ["O", 0.4451, 0.8136, 0.8646], ["O", 0.6966, 0.6072, 0.7023], ["O", 0.2817, 0.0701, 0.7871], ["O", 0.7161, 0.7977, 0.7959], ["Zr", 0.4439, 0.7808, 0.7612], ["Zr", 0.8519, 0.0281, 0.9357], ["O", 0.042, 0.7, 0.7449], ["Zr", 0.5887, 0.598, 0.7804], ["Al", 0.5578, 0.4384, 0.7097], ["Zr", 0.5009, 0.2555, 0.8834], ["O", 0.2089, 0.5505, 0.8359], ["O", 0.668, 0.8868, 0.6388], ["Zr", 0.9599, 0.2222, 0.7701], ["O", 0.1433, 0.0431, 0.912], ["O", 0.2956, 0.147, 0.9585], ["Zr", 0.505, 0.8696, 0.6667], ["O", 0.8749, 0.8788, 0.6937], ["O", 0.2044, 0.3486, 0.9621], ["Zr", 0.622, 0.8543, 0.8839], ["O", 0.7832, 0.7266, 0.7515], ["O", 0.4634, 0.0059, 0.9595], ["O", 0.0437, 0.9533, 0.7509], ["O", 0.8915, 0.1782, 0.6381], ["Zr", 0.1142, 0.0862, 0.7179], ["O", 0.8504, 0.671, 0.9618], ["O", 0.5619, 0.1808, 0.746], ["O", 0.6945, 0.9805, 0.6915], ["Zr", 0.1713, 0.8653, 0.7714], ["Zr", 0.9843, 0.8454, 0.8886], ["Zr", 0.6893, 0.6616, 0.9354], ["Zr", 0.0304, 0.3422, 0.6674], ["Zr", 0.8491, 0.478, 0.876], ["O", 0.9901, 0.8111, 0.7986], ["Zr", 0.3545, 0.7475, 0.8274], ["O", 0.9019, 0.6822, 0.8587], ["O", 0.6953, 0.301, 0.9001], ["O", 0.1502, 0.8468, 0.6407], ["Zr", 0.8336, 0.5788, 0.734], ["O", 0.0168, 0.5119, 0.9636], ["O", 0.4028, 0.3437, 0.9038], ["Al", 0.7114, 0.2548, 0.7708], ["O", 0.0026, 0.0475, 0.9613], ["O", 0.9272, 0.5149, 0.8281], ["O", 0.1562, 0.8163, 0.9623], ["O", 0.0628, 0.9519, 0.8541], ["Al", 0.3955, 0.4919, 0.8886], ["O", 0.2993, 0.7994, 0.6852], ["O", 0.8182, 0.8638, 0.9062], ["O", 0.8223, 0.4314, 0.7576], ["Zr", 0.1736, 0.6771, 0.7143], ["O", 0.1531, 0.962, 0.6902], ["O", 0.6713, 0.0058, 0.9117], ["Zr", 0.2181, 0.0699, 0.8294]]}, "definitions": "The barrier for holes is the channel's valence edge less the insulator's, and that for electrons is the insulator's conduction edge less the channel's. By our own rule, the glass's valence edge passes over one filled level for every 20 anions, which in oxides usually puts it 0.2 to 0.7 eV under the highest, and with nitrogen can put it further. Its conduction edge passes over up to as many empty levels that are spread over fewer than ten atoms.", "run_times": ["r²SCAN and HSE06 on the channel's crystal (4 atoms): 11 s on 16 vCPUs (Intel Xeon).", "melt, quench and vibrations of the glass with PET-MAD, 6 runs (116 atoms): 927 to 3,151 s each on 4 vCPUs (AMD EPYC, Intel Xeon).", "r²SCAN relaxation of the glass in the DFT code, 6 runs (116 atoms): 116 to 660 s each on 16 vCPUs (AMD EPYC, Intel Xeon).", "levels of the glass in the DFT code, once with HSE06 and twice with dielectric-dependent PBE0, 6 runs (116 atoms): 345 to 671 s each on 16 vCPUs (AMD EPYC, Intel Xeon).", "melt and quench of the insulator on the channel with PET-MAD, 10 runs (293 atoms): 1,340 to 3,391 s each on 16 vCPUs (AMD EPYC, Intel Xeon).", "r²SCAN relaxation of the stack in the DFT code, 10 runs (383 atoms): 387 to 665 s each on 16 vCPUs (AMD EPYC, Intel Xeon)."]}